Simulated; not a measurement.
{"series": "Guests making the same hops into vacancies of amorphous Ru₅₀Zr₅₀, in which only the guest changes", "guest": "In", "host": "amorphous Ru₅₀Zr₅₀", "what": "One In atom on a site of Ru or Zr, hopping into a vacancy of that site's element beside it. A real glass needn't diffuse by vacancies, which can close up, above all when it's warm.", "method": "Plane-wave PAW DFT in our DFT code, in neutral cells at the host's own lattice, with a Gaussian smearing of 0.1 eV and no vibrational terms. r²SCAN relaxed the atoms to about 0.025 eV/Å, and ran climbing-image elastic bands to 0.06, at the one k-point (¼, ¼, ¼) and without the program's default test that a top has only one unstable direction. Its energies are single points with a search for lower electronic states, on a shifted 2×2×2 mesh, with a smooth cutoff centred on 510 eV, and are extrapolated to no smearing. PBEsol and RPBE have the same structures, scaled to the host's volume in that functional, with no relaxation or search of their own, so a very low barrier can come out negative. They start from r²SCAN's state, or for a foreign guest from V to Ni afresh, with a moment on it.", "search": "The learned potential PET-MAD-S 1.6 tried 24 random vacancies, each with up to three of its nearest like atoms. 14 stayed open at both ends of a hop with a barrier, and each took its easiest such hop. r²SCAN ran 12 of them for the host's own atom, and these are among those that it confirmed. So they aren't a fair sample of all its sites, and probably favour that atom over a guest. A guest starts from that atom's band. The potential also relaxed three bowed paths for it, and r²SCAN ran the lowest that went another way, if that was about as low. Other neighbours' hops, and the vacancy's way back round the guest, weren't tried.", "definitions": "The substitution energy is that of exchanging a host atom for the guest, with both elements as reservoirs. It and the binding count from any lower state to which the host relaxed once its atom was put back (host_settled_by_eV). A vacancy's formation energy is against its own element too. The binding is positive where the guest makes the vacancy cheaper to form. The barrier is the path's top over its start. The activation over the host's own atom is the guest's barrier, less that atom's on the same hop and less the binding. An element's reference is its crystal, relaxed in each functional: body-centred tetragonal In; hexagonal close-packed Ru; hexagonal close-packed Zr. A rate is (kT/h) exp(−barrier/kT), with that prefactor assumed, for a guest that is already at the start. It ignores the hop back, and so is no rate of diffusion. Neighbours lie within 0.45 Å of the sum of the two covalent radii. Charges and volumes are Bader's, and are null where the program warned of unstable basins at or beside the guest, and for Be, whose charges proved erratic. Moments are Hirshfeld's, and in a host that is otherwise no magnet a small one on the cell alone may be an artefact. atoms_near lists those within 3.6 Å of the guest, by their x, y and z from it in Å. band is at the one k-point, and gives each image's distance of the guest from its start in Å, and its energy in eV. Of the other bands, an unfinished one was usually stopped as too high, so its top is no saddle, and one to no well ends under 0.05 eV below its top. band's_warnings are the program's own codes. estimated_change_at_a_relaxed_volume_eV comes from the pressures and the bulk modulus, and isn't included in any value.", "lab_check": "This missed its check. In 14 cases in glasses of metals alone, changes between guests in the main method's mean activation over the host's own atom were set against those in measured activation energies of diffusion (Hahn et al., 1987; Dörner and Mehrer, 1991; Sharma et al., 1994; Faupel et al., 2003). They were off by a mean of 0.28 eV, or 99% of their measured size, and 3 of the 6 over 0.3 eV had the right sign. No barrier, binding, substitution energy or vacancy's energy was checked by itself.", "known_errors": "Sites differ, and one guest's barriers in one host scatter by a median 60% of their mean. A missed path leaves a barrier too high. Twice as many bowed paths from another seed moved 48 barriers by a mean of 0.000 eV (0.0% of their mean size). Going from the one k-point to the mesh moved 1309 barriers of voids and vacancies by a mean of 0.05 eV (5% of their mean size), and a 3×3×3 mesh then moved 16 voids' barriers by a mean of 0.02 eV (1% of their mean size). VASP's r²SCAN, on the same structures, differed from 23 barriers by a mean of 0.005 eV (0.5% of their mean size). The test of a top's order left 13 voids' barriers unchanged, 12 of them in metallic glasses. Three more, in trial cells of nitrides, gave no comparison, as the repeat found a lower start. No larger cell was tried.", "the_host": {"cells": "3 periodic cells with no surface, chosen from four or five for a low energy and no strong Bragg peak, though so small a cell can be partly ordered or demixed. Learned potentials quenched them from the melt (NEP89, under 1 GPa, at about 7 and 30 K/ps; PET-MAD-S 1.6 at about 50 K/ps). The learned PET-MAD-S 1.6 annealed each briefly and kept whichever of 570 or more local disturbances, swaps of unlike atoms among them, lowered it, and r²SCAN relaxed it to about zero stress. Such a glass can still settle further, and a deposited film can be more porous, less pure or crystalline.", "atoms_in_a_cell": {"Ru": 50, "Zr": 50}, "in_r²SCAN_without_spin": {"density_g_cm3": 8.82, "one_cell's_rough_bulk_modulus_GPa": 170, "states_at_the_Fermi_level_per_eV_and_atom": 0.71}}, "over_the_hops": {"on_Ru_sites": {"substitution_energy_eV": {"count": 3, "mean": {"r²SCAN": 0.21, "PBEsol": 0.18, "RPBE": 0.43}, "r²SCAN's_range": [-0.46, 0.72], "r²SCAN's_standard_error": 0.35, "methods'_agreement_beyond_0.05_eV": {"on_each_member's_sign": {"agree": 3, "disagree": 0}, "on_each_pair's_order": {"agree": 3, "disagree": 0}}}, "binding_to_the_vacancy_eV": {"count": 3, "mean": {"r²SCAN": 0.0, "PBEsol": 0.0, "RPBE": 0.03}, "r²SCAN's_range": [-0.11, 0.06], "r²SCAN's_standard_error": 0.06, "methods'_agreement_beyond_0.05_eV": {"on_each_member's_sign": {"agree": 2, "disagree": 0, "too_close_to_tell": 1}, "on_each_pair's_order": {"agree": 2, "disagree": 0, "too_close_to_tell": 1}}}, "barrier_eV": {"count": 3, "mean": {"r²SCAN": 0.83, "PBEsol": 0.82, "RPBE": 0.73}, "r²SCAN's_range": [0.55, 1.11], "r²SCAN's_standard_error": 0.16, "methods'_agreement_beyond_0.05_eV": {"on_each_member's_sign": {"agree": 3, "disagree": 0}, "on_each_pair's_order": {"agree": 3, "disagree": 0}}}, "activation_over_the_host's_own_atom_eV": {"count": 3, "mean": {"r²SCAN": -0.17, "PBEsol": -0.21, "RPBE": -0.25}, "r²SCAN's_range": [-0.25, -0.04], "r²SCAN's_standard_error": 0.07, "methods'_agreement_beyond_0.05_eV": {"on_each_member's_sign": {"agree": 2, "disagree": 0, "too_close_to_tell": 1}, "on_each_pair's_order": {"agree": 2, "disagree": 0, "too_close_to_tell": 1}}}}, "on_Zr_sites": {"substitution_energy_eV": {"count": 1, "mean": {"r²SCAN": 0.83, "PBEsol": 0.85}, "methods'_agreement_beyond_0.05_eV": {"on_each_member's_sign": {"agree": 1, "disagree": 0}}}, "binding_to_the_vacancy_eV": {"count": 1, "mean": {"r²SCAN": 0.12, "PBEsol": 0.11, "RPBE": 0.1}, "methods'_agreement_beyond_0.05_eV": {"on_each_member's_sign": {"agree": 1, "disagree": 0}}}, "barrier_eV": {"count": 1, "mean": {"r²SCAN": 0.31, "PBEsol": 0.33, "RPBE": 0.27}, "methods'_agreement_beyond_0.05_eV": {"on_each_member's_sign": {"agree": 1, "disagree": 0}}}, "activation_over_the_host's_own_atom_eV": {"count": 1, "mean": {"r²SCAN": -0.16, "PBEsol": -0.1, "RPBE": -0.16}, "methods'_agreement_beyond_0.05_eV": {"on_each_member's_sign": {"agree": 1, "disagree": 0}}}}}, "hops": [{"hop": 1, "cell": 1, "between_sites_of": "Ru", "barrier_eV": {"r²SCAN": 0.55, "PBEsol": 0.57, "RPBE": 0.49}, "end_over_start_eV": {"r²SCAN": 0.43, "PBEsol": 0.44, "RPBE": 0.42}, "substitution_energy_eV": {"r²SCAN": -0.46, "PBEsol": -0.46, "RPBE": -0.18}, "binding_to_the_vacancy_eV": {"r²SCAN": 0.06, "PBEsol": 0.11, "RPBE": 0.12}, "activation_over_the_host's_own_atom_eV": {"r²SCAN": -0.04, "PBEsol": -0.11, "RPBE": -0.14}, "barrier_of_the_host's_own_atom_eV": {"r²SCAN": 0.53, "PBEsol": 0.56, "RPBE": 0.5}, "vacancy's_formation_energy_with_no_guest_eV": {"r²SCAN": 1.42, "PBEsol": 1.46, "RPBE": 1.37}, "log10_of_the_hop's_rate_per_s": {"100 °C": {"r²SCAN": 5.4, "PBEsol": 5.2, "RPBE": 6.3, "spread": 1.1}, "400 °C": {"r²SCAN": 9.0, "PBEsol": 8.9, "RPBE": 9.5, "spread": 0.6}}, "in_r²SCAN": {"with_no_vacancy": {"distance_from_the_site_Å": 0.5, "neighbours": {"Ru": {"count": 4, "shortest_Å": 2.72, "mean_Å": 2.76}, "Zr": {"count": 7, "shortest_Å": 2.96, "mean_Å": 3.16}}, "charge_e": -0.23, "volume_Å³": 20.9, "moment_μB": 0.0}, "at_the_start": {"neighbours": {"Ru": {"count": 3, "shortest_Å": 2.71, "mean_Å": 2.79}, "Zr": {"count": 7, "shortest_Å": 2.98, "mean_Å": 3.17}}, "charge_e": -0.48, "volume_Å³": 24.7, "moment_μB": 0.0, "atoms_near": "Ru 1.73 -1.45 1.49; Ru -2.11 1.72 -0.70; Ru -2.74 -0.80 -0.04; Zr 0.66 2.80 -0.77; Zr -1.13 -2.22 1.69; Zr 1.37 1.58 2.32; Zr -1.51 -0.14 -2.74; Zr -0.82 -2.75 -1.38; Zr 2.34 -1.94 -1.13; Ru -0.22 -0.40 3.45; Zr -2.58 0.46 2.38"}, "at_the_top": {"neighbours": {"Ru": {"count": 2, "shortest_Å": 2.72, "mean_Å": 2.96}, "Zr": {"count": 7, "shortest_Å": 2.89, "mean_Å": 3.16}}, "charge_e": -0.59, "volume_Å³": 25.7, "moment_μB": 0.0, "atoms_near": "Ru 0.50 -1.70 2.06; Zr -0.91 2.73 -0.19; Zr 1.34 -2.51 -0.61; Zr -0.28 1.18 2.77; Zr 0.53 0.08 -3.01; Ru 1.24 2.49 -1.59; Zr -2.55 -0.44 -2.00; Zr 2.67 0.05 2.16; Zr 3.30 0.02 -1.20; Ru 1.13 3.03 1.39"}, "moving_most_across_the_top": "the guest", "at_the_end": {"neighbours": {"Ru": {"count": 4, "shortest_Å": 2.77, "mean_Å": 2.94}, "Zr": {"count": 7, "shortest_Å": 2.94, "mean_Å": 3.05}}, "charge_e": -0.73, "volume_Å³": 24.1, "moment_μB": 0.0}, "jump_Å": 2.25, "neighbours_left_behind": 5, "other_atoms_that_moved_over_1_Å": [], "band": [[0.0, 0.0], [0.2, 0.02], [0.4, 0.14], [0.7, 0.32], [1.0, 0.61], [1.4], [1.7, 0.7], [2.0, 0.59], [2.1, 0.54], [2.2, 0.51]], "moved_with_spin": false, "rise_in_the_cell's_pressure_from_start_to_top_GPa": -0.05, "estimated_change_at_a_relaxed_volume_eV": {"barrier": 0.0}}, "notes_on_the_results": {"doubts": ["At the end, a host atom lies over 1 Å from its place in the hop of the host's own atom."]}}, {"hop": 2, "cell": 1, "between_sites_of": "Ru", "barrier_eV": {"r²SCAN": 0.83, "PBEsol": 0.82}, "end_over_start_eV": {"r²SCAN": 0.69, "PBEsol": 0.62, "RPBE": 0.6}, "substitution_energy_eV": {"r²SCAN": 0.36, "PBEsol": 0.33, "RPBE": 0.57}, "binding_to_the_vacancy_eV": {"r²SCAN": 0.06, "PBEsol": 0.02, "RPBE": 0.05}, "activation_over_the_host's_own_atom_eV": {"r²SCAN": -0.25, "PBEsol": -0.22, "RPBE": -0.26}, "barrier_of_the_host's_own_atom_eV": {"r²SCAN": 1.02, "PBEsol": 1.01}, "vacancy's_formation_energy_with_no_guest_eV": {"r²SCAN": 0.53, "PBEsol": 0.53, "RPBE": 0.5}, "log10_of_the_hop's_rate_per_s": {"100 °C": {"r²SCAN": 1.7, "PBEsol": 1.9, "RPBE": 2.8, "spread": 1.1}, "400 °C": {"r²SCAN": 6.9, "PBEsol": 7.0, "RPBE": 7.6, "spread": 0.7}}, "in_r²SCAN": {"with_no_vacancy": {"distance_from_the_site_Å": 0.2, "neighbours": {"Ru": {"count": 3, "shortest_Å": 2.72, "mean_Å": 2.82}, "Zr": {"count": 7, "shortest_Å": 2.87, "mean_Å": 2.97}}, "charge_e": -0.58, "volume_Å³": 21.7, "moment_μB": 0.0}, "at_the_start": {"neighbours": {"Ru": {"count": 2, "shortest_Å": 2.86, "mean_Å": 2.89}, "Zr": {"count": 7, "shortest_Å": 2.9, "mean_Å": 2.98}}, "charge_e": -0.9, "volume_Å³": 26.2, "moment_μB": 0.0, "atoms_near": "Ru 0.74 1.83 2.07; Zr 2.24 1.85 -0.05; Ru 2.20 -1.89 -0.26; Zr -0.46 -2.81 0.70; Zr 1.29 -0.87 -2.50; Zr -1.61 2.52 -0.09; Zr -1.45 0.09 2.63; Zr -2.63 -0.63 -1.31; Zr 1.99 -0.90 2.18"}, "at_the_top": {"neighbours": {"Ru": {"count": 2, "shortest_Å": 3.15, "mean_Å": 3.19}, "Zr": {"count": 6, "shortest_Å": 2.79, "mean_Å": 2.99}}, "charge_e": -0.88, "volume_Å³": 27.5, "moment_μB": 0.0, "atoms_near": "Zr -1.78 1.80 1.19; Zr 2.59 0.63 1.05; Zr 1.52 -2.09 -1.41; Zr -2.53 -1.58 -0.26; Ru 0.99 2.91 0.68; Zr -1.13 0.04 -2.96; Zr 2.03 1.22 -2.12; Ru 0.88 0.85 2.98; Ru -3.21 0.93 -0.92"}, "moving_most_across_the_top": "the guest", "at_the_end": {"neighbours": {"Ru": {"count": 2, "shortest_Å": 2.91, "mean_Å": 3.06}, "Zr": {"count": 7, "shortest_Å": 2.8, "mean_Å": 2.97}}, "charge_e": -0.93, "volume_Å³": 26.6, "moment_μB": 0.0}, "jump_Å": 2.13, "neighbours_left_behind": 5, "other_atoms_that_moved_over_1_Å": [], "band": [[0.0, 0.0], [0.2, 0.06], [0.5, 0.25], [1.0, 0.58], [1.5], [1.9, 0.63], [2.1, 0.58]], "moved_with_spin": false, "rise_in_the_cell's_pressure_from_start_to_top_GPa": 0.05, "estimated_change_at_a_relaxed_volume_eV": {"barrier": 0.0}}}, {"hop": 3, "cell": 2, "between_sites_of": "Zr", "barrier_eV": {"r²SCAN": 0.31, "PBEsol": 0.33, "RPBE": 0.27}, "end_over_start_eV": {"r²SCAN": 0.12, "PBEsol": 0.15, "RPBE": 0.13}, "substitution_energy_eV": {"r²SCAN": 0.83, "PBEsol": 0.85}, "binding_to_the_vacancy_eV": {"r²SCAN": 0.12, "PBEsol": 0.11, "RPBE": 0.1}, "activation_over_the_host's_own_atom_eV": {"r²SCAN": -0.16, "PBEsol": -0.1, "RPBE": -0.16}, "barrier_of_the_host's_own_atom_eV": {"r²SCAN": 0.35, "PBEsol": 0.32, "RPBE": 0.33}, "vacancy's_formation_energy_with_no_guest_eV": {"r²SCAN": 3.12, "PBEsol": 3.28, "RPBE": 2.94}, "log10_of_the_hop's_rate_per_s": {"100 °C": {"r²SCAN": 8.8, "PBEsol": 8.4, "RPBE": 9.2, "spread": 0.8}, "400 °C": {"r²SCAN": 10.9, "PBEsol": 10.7, "RPBE": 11.1, "spread": 0.4}}, "in_r²SCAN": {"with_no_vacancy": {"distance_from_the_site_Å": 0.1, "neighbours": {"Ru": {"count": 7, "shortest_Å": 2.75, "mean_Å": 2.93}, "Zr": {"count": 6, "shortest_Å": 3.05, "mean_Å": 3.23}}, "charge_e": 0.12, "volume_Å³": 19.0, "moment_μB": 0.0}, "at_the_start": {"neighbours": {"Ru": {"count": 7, "shortest_Å": 2.74, "mean_Å": 2.93}, "Zr": {"count": 5, "shortest_Å": 3.11, "mean_Å": 3.22}}, "charge_e": 0.17, "volume_Å³": 19.7, "moment_μB": 0.0, "atoms_near": "Ru -2.70 -0.23 -0.36; Ru 0.75 -1.91 -1.92; Ru -1.51 2.38 0.23; Ru 1.93 0.01 2.13; Ru 2.78 1.01 -0.19; Zr 0.71 2.49 1.72; Ru 0.21 -2.13 2.28; Ru 1.62 1.01 -2.50; Zr 2.38 -2.02 0.53; Zr -1.80 1.10 -2.44; Zr -1.39 -2.94 0.20; Zr 0.50 3.01 -1.41"}, "at_the_top": {"neighbours": {"Ru": {"count": 5, "shortest_Å": 2.65, "mean_Å": 2.79}, "Zr": {"count": 4, "shortest_Å": 3.03, "mean_Å": 3.28}}, "charge_e": 0.23, "volume_Å³": 20.4, "moment_μB": 0.0, "atoms_near": "Ru -2.17 -0.23 -1.50; Ru 0.93 -2.18 1.30; Ru -0.82 2.48 -0.84; Ru 2.64 0.09 1.14; Ru 0.66 0.11 2.91; Zr 1.45 2.59 0.64; Zr -0.68 -2.94 -0.83; Zr -1.27 1.88 2.46; Ru -3.15 1.35 0.67; Zr 3.00 -1.93 -0.48"}, "moving_most_across_the_top": "the guest", "at_the_end": {"neighbours": {"Ru": {"count": 8, "shortest_Å": 2.65, "mean_Å": 2.93}, "Zr": {"count": 4, "shortest_Å": 3.04, "mean_Å": 3.22}}, "charge_e": 0.21, "volume_Å³": 19.4, "moment_μB": 0.0}, "jump_Å": 2.07, "neighbours_left_behind": 6, "other_atoms_that_moved_over_1_Å": [], "band": [[0.0, 0.0], [0.3, 0.05], [0.7, 0.21], [1.2, 0.3], [1.4, 0.28], [1.9, 0.19], [2.1, 0.18]], "moved_with_spin": false, "rise_in_the_cell's_pressure_from_start_to_top_GPa": 0.19, "estimated_change_at_a_relaxed_volume_eV": {"barrier": 0.01}}}, {"hop": 4, "cell": 3, "between_sites_of": "Ru", "barrier_eV": {"r²SCAN": 1.11, "PBEsol": 1.07}, "end_over_start_eV": {"r²SCAN": 0.85, "PBEsol": 0.88, "RPBE": 0.75}, "substitution_energy_eV": {"r²SCAN": 0.72, "PBEsol": 0.67, "RPBE": 0.91}, "binding_to_the_vacancy_eV": {"r²SCAN": -0.11, "PBEsol": -0.12, "RPBE": -0.08}, "activation_over_the_host's_own_atom_eV": {"r²SCAN": -0.23, "PBEsol": -0.3, "RPBE": -0.35}, "barrier_of_the_host's_own_atom_eV": {"r²SCAN": 1.46, "PBEsol": 1.49, "RPBE": 1.38}, "vacancy's_formation_energy_with_no_guest_eV": {"PBEsol": 0.85, "RPBE": 0.92}, "log10_of_the_hop's_rate_per_s": {"100 °C": {"r²SCAN": -2.1, "PBEsol": -1.6, "RPBE": 0.0, "spread": 2.1}, "400 °C": {"r²SCAN": 4.8, "PBEsol": 5.1, "RPBE": 6.0, "spread": 1.2}}, "in_r²SCAN": {"with_no_vacancy": {"distance_from_the_site_Å": 0.1, "neighbours": {"Ru": {"count": 3, "shortest_Å": 2.78, "mean_Å": 2.81}, "Zr": {"count": 8, "shortest_Å": 2.85, "mean_Å": 2.99}}, "charge_e": -0.87, "volume_Å³": 22.4, "moment_μB": 0.0}, "at_the_start": {"neighbours": {"Ru": {"count": 2, "shortest_Å": 2.76, "mean_Å": 2.8}, "Zr": {"count": 8, "shortest_Å": 2.85, "mean_Å": 2.98}}, "charge_e": -1.28, "volume_Å³": 25.9, "moment_μB": 0.0, "atoms_near": "Ru 0.38 2.66 0.62; Ru -2.18 1.78 0.41; Zr 2.16 0.87 1.64; Zr -2.43 -0.99 1.13; Zr -2.06 0.18 -2.03; Zr 0.70 -2.06 1.94; Zr 0.66 2.13 -1.93; Zr 2.54 -0.72 -1.52; Zr -0.63 -2.73 -1.39; Zr -0.68 0.75 3.04"}, "at_the_top": {"neighbours": {"Zr": {"count": 8, "shortest_Å": 2.75, "mean_Å": 3.13}}, "charge_e": -1.08, "volume_Å³": 28.4, "moment_μB": 0.0, "atoms_near": "Zr -1.75 -2.11 -0.23; Zr 2.75 0.47 -0.36; Zr -0.02 2.98 -0.66; Zr 1.14 1.69 2.29; Zr -2.79 1.06 -0.71; Zr 0.18 -1.10 3.14; Ru 2.62 -1.41 1.53; Zr -1.30 -0.58 -3.12; Ru 0.78 -3.31 -0.71; Zr -2.70 0.01 2.24"}, "moving_most_across_the_top": "the guest", "at_the_end": {"neighbours": {"Ru": {"count": 1, "shortest_Å": 2.65, "mean_Å": 2.65}, "Zr": {"count": 7, "shortest_Å": 2.86, "mean_Å": 2.99}}, "charge_e": -1.24, "volume_Å³": 28.9, "moment_μB": 0.0}, "jump_Å": 2.83, "neighbours_left_behind": 6, "other_atoms_that_moved_over_1_Å": [], "band": [[0.0, 0.0], [0.0, 0.07], [0.1, 0.25], [0.5, 0.66], [1.1, 1.01], [1.7, 1.11], [2.2, 1.05], [2.5, 0.98], [2.7], [2.8, 0.91], [2.8, 0.83]], "moved_with_spin": false, "rise_in_the_cell's_pressure_from_start_to_top_GPa": 0.07, "estimated_change_at_a_relaxed_volume_eV": {"barrier": 0.0}}}], "run_times": ["r²SCAN relaxations and elastic bands in our DFT code, for a hop into a vacancy, 5 runs (99 atoms): 29 to 54 s each on one H100.", "searches for lower electronic states, and single points in r²SCAN, PBEsol and RPBE, in our DFT code, 6 runs (99 to 100 atoms): 42 to 120 s each on one H200.", "a search for paths on the learned potential PET-MAD-S 1.6, 4 runs (99 atoms): 301 to 694 s each on 4 vCPUs (AMD EPYC, Intel Xeon).", "searches for lower electronic states, and single points in r²SCAN, PBEsol and RPBE, in our DFT code, 9 runs (99 to 100 atoms): 37 to 139 s each on one H100.", "r²SCAN relaxations in our DFT code, of a guest on the host's site, 4 runs (100 atoms): 206 to 272 s each on 8 vCPUs (AMD EPYC 9755).", "r²SCAN relaxations and elastic bands in our DFT code, for a hop into a vacancy, 3 runs (99 atoms): 30 to 33 s each on one H200.", "r²SCAN relaxation of an element's crystal in our DFT code, 3 runs (1 to 2 atoms): 12 to 19 s each on 8 vCPUs (AMD EPYC).", "PBEsol relaxation of an element's crystal in our DFT code, 3 runs (1 to 2 atoms): 8 to 16 s each on 8 vCPUs (AMD EPYC).", "RPBE relaxation of an element's crystal in our DFT code, 3 runs (1 to 2 atoms): 8 to 20 s each on 8 vCPUs (AMD EPYC)."]}